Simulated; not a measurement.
{"material": "amorphous SiO₂/largely crystalline HfO₂ with an oxide layer of 75% Zr and 25% Mg", "family": "dipole layers between amorphous silica and largely crystalline hafnia", "design": {"dopant": "Mg", "codopant": "Zr", "share": 75}, "added_cations_1e14_per_cm2": {"Mg": 1.81, "Zr": 5.44}, "method": "Learned potentials made this structure. NEP89 quenched the two films, and PET-MAD relaxed them, and then, with every mass set to 25 u, melted the middle of the stack at 5000 K, held it at 3200 K for 4.5 ps, cooled it to 1400 K in 9 ps and then to 100 K, and relaxed it. r²SCAN at 500 eV (PAW, Γ point, dipole correction) then relaxed it for up to 12 steps, towards 0.12 eV/Å. Atoms tagged 0 stayed where the potentials put them, and those tagged 2 moved as one body. The undoped stacks' and crystalline oxides' values were calculated beforehand in the DFT code, with the same PAW files. A threshold shift is the vacuum step of a blank, which is the same stack with a layer of HfO₂, less this stack's.", "check_against_measurements": "This method missed its check: for six elements, differences between mean shifts were 0.32 V off, where 0.25 was allowed and predicting no change gives 0.44. That supports a large change's direction, and not its size. The other quantities are unchecked. No measured shift was compared for Zr.", "limits": "There is no silicon channel, gate metal or fixed charge, and the layer was put at the interface by hand. The potentials have no explicit long-range electrostatics. PET-MAD's energies favour large dipoles more than r²SCAN's do, so it probably exaggerates differences between layers. The slab's free faces can set its gap. The melt's height is fixed by an assumed volume for each oxide, which the added thickness mostly repeats.", "note": "This is one small glass. Its step scatters from glass to glass by 0.6 to 1.2 V, depending on the layer, so only the mean of many is a prediction. A state's shares are as the DFT code divides it among the atoms, and another division would give other shares.", "zero_of_the_shifts": "The blank only adds HfO₂ to HfO₂, which should shift nothing, yet its vacuum step lies 0.26 ± 0.05 V from that of the stack with no layer, for an unknown cause. So the zero of these shifts is unsure by about that much, and those from the blank were mostly more negative than the measured ones. This layer's mean shift is negative from the blank and positive from the stack with no layer, so the calculation doesn't show which way it moves a threshold.", "threshold_shift_of_all_cells_V": {"mean": -0.092, "standard_error": 0.061, "cells": 128, "mean_from_the_stack_with_no_layer": 0.173}, "r2SCAN": {"vacuum_step_hafnia_less_silica_eV": -0.875, "slab_gap_eV": 3.822, "highest_filled_state_shares": {"O": 0.95, "Si": 0.01, "Hf": 0.02, "Mg": 0.01, "Zr": 0.01}, "lowest_empty_state_shares": {"O": 0.59, "Si": 0.39, "Hf": 0.0, "Mg": 0.01, "Zr": 0.0}, "threshold_shift_V": -0.151, "largest_force_left_eV_per_angstrom": 0.064, "dopants": {"Mg": {"effective_coordination_number": 4.16, "oxygen_bond_angstrom": 2.017, "share_of_its_oxygens_on_Si": 0.56, "share_of_its_oxygens_on_Hf": 0.33}, "Zr": {"effective_coordination_number": 5.89, "oxygen_bond_angstrom": 2.13, "share_of_its_oxygens_on_Si": 0.21, "share_of_its_oxygens_on_Hf": 0.79}}, "Si_O_Si_bridges": 42, "oxygens_on_one_Si": 11, "O_O_bonds": 0}, "structure_from_the_learned_potentials": {"cell_angstrom": [10.5, 10.5, 29.0], "elements": "O Si O Si O O O O O O Si O Si O O O O Si O Si O O O Si O O Si O O O O Si Si Si O O Si O Si O O O O O O O Si Si Si O Si O Si Si O Si O O O O Si O Si Si O O O O O O Si O O Hf O O O O O O O Hf O O Hf O O Hf Hf Hf Hf O O O O O Hf O O O O O Hf O Hf Hf Hf O Hf O Hf Hf O O O Hf O Hf Hf O O O O Hf O O O O O O Hf O O Hf O O Hf O O Hf Hf O O O O O Mg O O Zr O Mg O Zr O O Zr O O O Zr O O Zr O Zr", "tags": "1000110001011011010110111001100111110001110011100010011110000100000001001121121222111222111222112121122121211221121121122122122221122211211222111111111111111111111111", "positions_angstrom": [[1.424, 3.773, 9.87], [8.499, 0.38, 6.667], [6.005, 5.307, 8.26], [9.253, 5.872, 7.202], [7.719, 2.231, 12.207], [6.718, 3.82, 10.398], [2.183, 1.842, 8.448], [8.112, 10.235, 8.111], [0.698, 2.908, 6.528], [5.802, 9.481, 9.947], [9.8, 2.844, 7.375], [8.602, 7.861, 11.068], [1.038, 2.22, 9.5], [5.594, 0.103, 7.641], [3.679, 1.948, 13.931], [9.477, 0.418, 11.707], [1.512, 9.627, 8.117], [5.539, 9.937, 11.521], [10.091, 1.973, 8.711], [9.473, 7.179, 10.001], [4.206, 4.188, 9.691], [7.318, 10.379, 5.655], [7.254, 0.981, 9.964], [2.846, 4.211, 10.576], [7.075, 10.115, 12.177], [7.854, 5.862, 6.37], [1.434, 7.113, 6.353], [1.402, 0.124, 12.991], [2.593, 8.144, 10.104], [1.994, 0.681, 6.088], [9.397, 4.352, 7.741], [1.786, 7.095, 11.112], [0.459, 1.096, 12.149], [4.178, 2.15, 12.436], [9.881, 9.432, 14.168], [1.21, 4.734, 16.21], [5.011, 2.874, 6.452], [5.503, 6.865, 6.152], [4.252, 7.87, 6.16], [3.235, 7.492, 14.127], [1.279, 7.789, 12.441], [1.156, 1.196, 10.689], [9.069, 6.907, 8.466], [4.816, 9.271, 5.444], [0.411, 6.627, 10.29], [2.626, 5.697, 11.193], [6.865, 3.572, 12.015], [2.5, 8.381, 8.509], [2.096, 2.129, 6.844], [8.59, 2.023, 6.645], [4.342, 8.686, 14.054], [5.71, 4.23, 5.871], [5.738, 3.947, 9.136], [8.332, 5.454, 14.059], [7.54, 4.806, 12.753], [7.952, 0.84, 11.438], [7.654, 4.939, 15.47], [1.685, 7.072, 7.973], [0.053, 6.23, 6.234], [9.991, 10.393, 6.361], [1.025, 9.971, 6.587], [4.716, 8.922, 12.441], [6.66, 10.376, 8.823], [6.28, 5.552, 6.659], [3.852, 8.416, 7.627], [5.303, 1.534, 5.57], [3.381, 3.003, 6.418], [5.571, 2.79, 7.997], [1.128, 8.597, 5.758], [0.262, 2.556, 12.785], [5.718, 0.02, 6.018], [2.946, 6.941, 5.667], [1.167, 5.447, 19.706], [8.218, 9.235, 18.146], [6.436, 9.077, 21.736], [4.538, 2.395, 19.304], [10.078, 8.039, 18.224], [6.433, 3.83, 21.737], [2.242, 2.248, 17.631], [8.186, 3.504, 23.548], [8.185, 8.756, 23.549], [4.683, 4.945, 22.031], [2.522, 8.047, 18.713], [1.225, 10.383, 19.791], [10.181, 1.251, 19.461], [9.934, 9.078, 21.732], [1.192, 1.062, 23.496], [8.184, 10.193, 22.023], [1.208, 9.054, 17.574], [2.837, 1.217, 19.334], [0.885, 3.824, 14.287], [9.937, 1.104, 21.541], [4.686, 1.062, 23.495], [2.932, 3.831, 21.738], [1.17, 10.25, 15.888], [6.74, 7.737, 17.62], [4.686, 10.192, 22.023], [4.559, 10.41, 19.906], [1.183, 3.502, 23.556], [6.814, 2.658, 18.174], [8.102, 7.733, 19.688], [6.435, 6.354, 21.546], [2.934, 7.608, 23.127], [8.128, 5.173, 19.951], [2.934, 2.355, 23.123], [4.883, 3.803, 17.887], [9.935, 2.358, 23.124], [1.265, 2.518, 19.84], [1.408, 8.965, 14.133], [1.18, 8.755, 23.55], [1.184, 4.943, 22.03], [9.702, 6.406, 19.39], [4.86, 7.62, 19.619], [2.937, 1.108, 21.535], [9.653, 5.177, 17.817], [3.163, 6.341, 19.452], [4.68, 3.502, 23.551], [6.537, 6.422, 19.377], [4.627, 8.911, 18.106], [9.938, 3.827, 21.737], [8.178, 1.065, 23.493], [1.465, 7.733, 16.023], [1.191, 6.315, 23.499], [1.183, 10.194, 22.022], [8.213, 0.243, 19.755], [2.939, 6.358, 21.543], [2.933, 9.083, 21.741], [9.934, 6.354, 21.546], [8.186, 6.314, 23.501], [8.257, 9.736, 16.239], [6.227, 1.141, 19.401], [6.433, 1.105, 21.537], [4.686, 8.752, 23.549], [6.436, 7.606, 23.128], [6.268, 10.195, 18.051], [3.076, 3.016, 11.649], [9.935, 7.61, 23.125], [9.778, 2.769, 18.248], [4.805, 5.093, 19.875], [6.433, 2.357, 23.121], [8.187, 4.944, 22.028], [4.685, 6.312, 23.505], [3.432, 9.894, 14.679], [1.13, 2.13, 15.298], [2.656, 4.698, 14.152], [4.846, 5.406, 15.434], [4.397, 3.755, 14.558], [4.414, 2.724, 16.285], [9.883, 5.112, 13.962], [1.038, 3.946, 18.064], [5.727, 8.382, 14.788], [8.47, 8.568, 13.061], [3.155, 10.36, 17.623], [9.671, 0.454, 15.678], [10.047, 0.058, 17.793], [4.793, 0.902, 11.607], [6.263, 6.743, 15.86], [7.869, 7.006, 14.144], [3.132, 5.028, 17.87], [4.273, 7.42, 16.815], [2.836, 6.144, 15.728], [8.779, 2.298, 15.814], [6.411, 5.173, 17.699], [2.833, 1.24, 15.803], [5.397, 3.298, 12.711], [8.255, 3.708, 17.123]]}, "structure_after_r2SCAN": {"cell_angstrom": [10.5, 10.5, 29.0], "elements": "O Si O Si O O O O O O Si O Si O O O O Si O Si O O O Si O O Si O O O O Si Si Si O O Si O Si O O O O O O O Si Si Si O Si O Si Si O Si O O O O Si O Si Si O O O O O O Si O O Hf O O O O O O O Hf O O Hf O O Hf Hf Hf Hf O O O O O Hf O O O O O Hf O Hf Hf Hf O Hf O Hf Hf O O O Hf O Hf Hf O O O O Hf O O O O O O Hf O O Hf O O Hf O O Hf Hf O O O O O Mg O O Zr O Mg O Zr O O Zr O O O Zr O O Zr O Zr", "tags": "1000110001011011010110111001100111110001110011100010011110000100000001001121121222111222111222112121122121211221121121122122122221122211211222111111111111111111111111", "positions_angstrom": [[1.4, 3.729, 9.88], [8.499, 0.38, 6.667], [6.005, 5.307, 8.26], [9.253, 5.872, 7.202], [7.764, 2.14, 12.186], [6.756, 3.746, 10.345], [2.183, 1.842, 8.448], [8.112, 10.235, 8.111], [0.698, 2.908, 6.528], [5.867, 9.372, 9.874], [9.8, 2.844, 7.375], [8.604, 7.755, 11.094], [1.032, 2.175, 9.503], [5.594, 0.103, 7.641], [3.683, 1.749, 13.784], [9.473, 0.286, 11.631], [1.512, 9.627, 8.117], [5.55, 9.813, 11.433], [10.091, 1.973, 8.711], [9.473, 7.114, 10.006], [4.211, 4.187, 9.676], [7.318, 10.379, 5.655], [7.221, 0.959, 9.966], [2.846, 4.146, 10.548], [7.059, 10.03, 12.134], [7.854, 5.862, 6.37], [1.434, 7.113, 6.353], [1.415, -0.017, 12.913], [2.6, 8.101, 10.095], [1.994, 0.681, 6.088], [9.397, 4.352, 7.741], [1.788, 7.01, 11.05], [0.463, 0.939, 12.069], [4.18, 1.995, 12.3], [9.898, 9.27, 14.053], [1.24, 4.567, 16.061], [5.011, 2.874, 6.452], [5.503, 6.865, 6.152], [4.252, 7.87, 6.16], [3.262, 7.291, 13.94], [1.22, 7.666, 12.365], [1.159, 1.064, 10.61], [9.069, 6.907, 8.466], [4.816, 9.271, 5.444], [0.42, 6.556, 10.217], [2.636, 5.63, 11.16], [6.883, 3.457, 11.949], [2.5, 8.381, 8.509], [2.096, 2.129, 6.844], [8.59, 2.023, 6.645], [4.366, 8.484, 13.904], [5.71, 4.23, 5.871], [5.738, 3.947, 9.136], [8.379, 5.284, 13.963], [7.54, 4.709, 12.662], [7.956, 0.746, 11.415], [7.694, 4.707, 15.334], [1.685, 7.072, 7.973], [0.053, 6.23, 6.234], [9.991, 10.393, 6.361], [1.025, 9.971, 6.587], [4.72, 8.769, 12.299], [6.66, 10.376, 8.823], [6.28, 5.552, 6.659], [3.852, 8.416, 7.627], [5.303, 1.534, 5.57], [3.381, 3.003, 6.418], [5.571, 2.79, 7.997], [1.128, 8.597, 5.758], [0.261, 2.407, 12.674], [5.718, 0.02, 6.018], [2.946, 6.941, 5.667], [1.185, 5.121, 19.489], [8.254, 8.926, 17.96], [6.451, 8.722, 21.529], [4.565, 2.062, 19.157], [10.11, 7.747, 18.044], [6.449, 3.475, 21.53], [2.315, 2.006, 17.48], [8.202, 3.149, 23.341], [8.201, 8.4, 23.342], [4.699, 4.589, 21.824], [2.541, 7.755, 18.526], [1.234, 10.066, 19.568], [10.195, 0.965, 19.276], [9.95, 8.723, 21.526], [1.208, 0.707, 23.289], [8.2, 9.838, 21.816], [1.225, 8.811, 17.425], [2.86, 0.915, 19.159], [0.904, 3.646, 14.167], [9.953, 0.748, 21.335], [4.702, 0.707, 23.288], [2.947, 3.476, 21.531], [1.183, 10.069, 15.77], [6.802, 7.425, 17.448], [4.701, 9.837, 21.817], [4.571, 10.073, 19.71], [1.198, 3.147, 23.349], [6.826, 2.36, 18.031], [8.129, 7.414, 19.519], [6.45, 5.999, 21.339], [2.95, 7.253, 22.92], [8.149, 4.834, 19.734], [2.949, 2.0, 22.916], [4.892, 3.501, 17.771], [9.95, 2.002, 22.917], [1.276, 2.202, 19.664], [1.43, 8.794, 14.033], [1.196, 8.4, 23.343], [1.2, 4.587, 21.823], [9.724, 6.099, 19.192], [4.878, 7.289, 19.408], [2.952, 0.753, 21.329], [9.66, 4.899, 17.614], [3.18, 6.044, 19.253], [4.696, 3.147, 23.344], [6.563, 6.109, 19.186], [4.63, 8.642, 17.943], [9.953, 3.472, 21.53], [8.193, 0.71, 23.286], [1.506, 7.541, 15.845], [1.206, 5.959, 23.293], [1.199, 9.839, 21.816], [8.23, -0.082, 19.565], [2.955, 6.003, 21.336], [2.948, 8.727, 21.534], [9.95, 5.999, 21.339], [8.202, 5.959, 23.294], [8.238, 9.506, 16.075], [6.254, 0.821, 19.213], [6.448, 0.749, 21.33], [4.701, 8.396, 23.342], [6.451, 7.251, 22.921], [6.286, 9.881, 17.873], [3.088, 2.884, 11.534], [9.95, 7.255, 22.918], [9.809, 2.481, 18.047], [4.812, 4.761, 19.681], [6.448, 2.002, 22.914], [8.202, 4.589, 21.821], [4.7, 5.956, 23.298], [3.456, 9.684, 14.545], [1.142, 1.965, 15.194], [2.675, 4.48, 13.989], [4.871, 5.217, 15.181], [4.428, 3.529, 14.429], [4.45, 2.484, 16.128], [9.926, 4.96, 13.818], [1.055, 3.657, 17.853], [5.767, 8.177, 14.6], [8.419, 8.423, 13.053], [3.177, 10.095, 17.449], [9.663, 0.235, 15.55], [10.043, -0.23, 17.627], [4.776, 0.76, 11.451], [6.285, 6.515, 15.678], [7.92, 6.829, 14.105], [3.192, 4.786, 17.647], [4.315, 7.196, 16.605], [2.884, 5.937, 15.547], [8.747, 2.065, 15.644], [6.394, 4.869, 17.51], [2.842, 1.026, 15.639], [5.406, 3.128, 12.588], [8.242, 3.451, 16.974]]}, "run_times": ["melt and quench of 2 cells with the learned potential PET-MAD, 64 runs (166 atoms): 2,265 to 5,915 s each on 4 vCPUs (AMD EPYC, Intel Xeon).", "r²SCAN relaxation, 128 runs (166 atoms): 116 to 1,186 s each on 16 vCPUs (AMD EPYC, Intel Xeon).", "HSE06 single point, 4 runs (166 atoms): 663 to 795 s each on 16 vCPUs (AMD EPYC, Intel Xeon)."]}